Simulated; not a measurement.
{"formula": "Na4CeY3Se8", "space_group": "R-3m", "property": "a calculation that gave no result", "of": {"calculation": "the spins' linear response", "settings": {"transition": "Néel", "functional": "r2SCAN"}}, "method": {"name": "the spins' linear response, for the crystal as relaxed in r²SCAN+rVV10", "program": "dft"}, "notes": ["The remaining notes are on the crystal's structure and ground state.", "r²SCAN leaves the 4f electron of trivalent Ce at the Fermi level, which can make an insulator a metal. A partly filled 4f shell has several states in r²SCAN, and a calculation can end in one that is up to 0.1 eV per atom above the lowest.", "Beside the open 4f shell of trivalent Ce, Eu or Yb, the gap in r²SCAN+rVV10 usually opens at the 4f levels, and was 4 to 8 times too narrow in our tests on five oxides.", "r²SCAN+rVV10 can choose the wrong magnetic order, or give one to a crystal that really has none."], "caution": "The crystal's structure or ground state is in some doubt; see the notes after the results.", "structure": {"cell": {"a": 8.321, "c": 20.585}, "sites": [["Na", "3a", 0, 0, 0], ["Na", "9e", 0.5, 0, 0], ["Ce", "3b", 0, 0, 0.5], ["Y", "9d", 0.5, 0, 0.5], ["Se", "6c", 0, 0, 0.2441], ["Se", "18h", 0.1625, 0.8375, 0.0881]], "relaxed_in": "r²SCAN+rVV10", "starting_structure": "a calculated one from the Alexandria database"}, "ground_state": {"method": "r²SCAN+rVV10", "program": "dft", "energy_above_hull_meV_per_atom": 5, "magnetic_order": "antiferromagnetic", "kind_of_order_is_decided_in_this_method": false}, "notes_on_the_results": {"notes": ["The calculation in r²SCAN gave no ordering temperature. The order doesn't hold on the finer mesh, since some of its spins turn over, so there are no values.", "The remaining notes are on the crystal's structure and ground state.", "The magnetic order is undecided, since the states that were compared may fill their orbitals differently."]}, "run_times": {"this_calculation": ["r²SCAN single point (32 atoms, 24 k-points, spin-polarised, light settings): 48 s on 16 vCPUs (Intel Xeon).", "r²SCAN single point with exchange couplings (32 atoms, 32 k-points, spin-polarised): 9.6 min on 32 vCPUs (Intel Xeon).", "Together these used 5.3 vCPU-hours."]}}